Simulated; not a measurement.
{"formula": "ZrCoP", "space_group": "Pnma", "property": "electric field gradients and quadrupole couplings", "method": {"name": "r²SCAN", "program": "dft", "known_error": "In our tests on 74 crystals, 83 quadrupole couplings of various elements lay typically 10% from the measured ones, and within 25% four times in five, though small ones can be far off."}, "notes": ["The gradients are for atoms at rest. Vzz is the tensor's principal value of largest size. A coupling is the size of eQVzz/h, for the isotope's tabulated quadrupole moment Q (Stone, IAEA, INDC(NDS)-0833, 2021)."], "caution": "Some of these results are doubtful; see the notes after them.", "values": {"sites": {"Zr": {"Vzz_1e21_V_per_m2": -3.81, "asymmetry": 0.13, "isotope": "91Zr", "quadrupole_coupling_size_MHz": 16.2, "highest_NQR_line_MHz": 4.85}, "Co": {"Vzz_1e21_V_per_m2": 1.95, "asymmetry": 0.29, "Vzz_axis": "at 73° to its shortest bond (to P)", "isotope": "59Co", "quadrupole_coupling_size_MHz": 19.8, "highest_NQR_line_MHz": 4.21}, "P": {"Vzz_1e21_V_per_m2": 3.37, "asymmetry": 0.02}}}, "structure": {"cell": {"a": 6.317, "b": 3.685, "c": 7.108}, "sites": [["Zr", "4c", 0.0174, 0.25, 0.1844], ["Co", "4c", 0.1369, 0.25, 0.5605], ["P", "4c", 0.2759, 0.25, 0.8889]], "relaxed_in": "r²SCAN", "starting_structure": "a calculated one from the Materials Project"}, "ground_state": {"method": "r²SCAN", "program": "dft", "energy_above_hull_meV_per_atom": 0, "magnetic_order": "none"}, "notes_on_the_results": {"notes": ["By Löwdin's projections, Co's d orbitals hold 8.03 electrons, and dxy + dx²−y² − (dxz + dyz)/2 − dz² is +0.02, with z along the axis of Vzz. These counts move charge from anions to cations, so they compare only between sites with like neighbours, and to about 0.03 electron. A positive imbalance makes Vzz more positive, but uneven p orbitals, which aren't counted, often outweigh it.", "At Zr and P, a coarser mesh of k-points may change the gradient by up to a quarter, or by 0.04 × 10²¹ V/m² where it is small."]}, "run_times": {"this_property": ["r²SCAN single point with electric field gradients (12 atoms, 1,176 k-points): 13 s on 16 vCPUs (AMD EPYC).", "r²SCAN single point with electric field gradients (12 atoms, 540 k-points): 14 s on 4 vCPUs (AMD EPYC).", "r²SCAN single point (12 atoms, 540 k-points): 21 s on 4 vCPUs (AMD EPYC).", "Together these used 5.8 vCPU-minutes."]}}